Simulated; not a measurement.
{"formula": "Rb2Na2ThTe4", "space_group": "C2/m", "property": "spin–orbit splittings at the band edges", "method": {"name": "r²SCAN with spin–orbit coupling", "program": "dft", "known_error": "In our tests on 11 semiconductors with no atom heavier than tellurium, r²SCAN's split-off energies were typically 5% under the measured ones (in Carrier and Wei, arXiv:cond-mat/0403409), while its gaps are usually too narrow, and its spin splittings have had only one test against measurement (Sakano et al., arXiv:1205.3005)."}, "notes": ["The bands, and so the gap, were made self-consistent with spin–orbit coupling, with no atom moved.", "The crystal has an inversion, which with time reversal keeps every level twofold, so no band's spins are split.", "The remaining notes are on the crystal's structure and ground state.", "The gap in r²SCAN+rVV10 is typically 20 to 30% too narrow, by our tests.", "With spin–orbit coupling a gap in r²SCAN+rVV10 is usually too narrow, so it needn't be nearer the real one than the gap without."], "caution": "Some of these results are doubtful; see the notes after them.", "structure": {"cell": {"a": 17.477, "b": 4.735, "c": 8.669, "beta": 111.36}, "sites": [["Rb", "4i", 0.1365, 0, 0.5634], ["Na", "4i", 0.3182, 0, 0.0208], ["Th", "2a", 0, 0, 0], ["Te", "4i", 0.1919, 0, 0.1941], ["Te", "4i", 0.4938, 0, 0.2429]], "relaxed_in": "r²SCAN+rVV10", "starting_structure": "a calculated one from the Alexandria database"}, "values": {"r²SCAN_gap_without_the_coupling_eV": 1.86, "r²SCAN_gap_with_the_coupling_eV": 1.72, "valence_top_at": "Γ", "conduction_bottom_at": "Γ", "valence_spin_splitting_meV": 0, "valence_spin_splitting_coefficient_α_eV_Å": 0, "conduction_spin_splitting_meV": 0, "conduction_spin_splitting_coefficient_α_eV_Å": 0}, "ground_state": {"method": "r²SCAN+rVV10", "program": "dft", "energy_above_hull_meV_per_atom": 38, "magnetic_order": "none"}, "notes_on_the_results": {"notes": ["Without the coupling, the valence edge at Γ has three levels within 301 meV. With it, the second pair of levels there lies 185 meV lower than the first, and the third 421 meV lower. The closest fit to one threefold level has a split-off energy of 260 meV. That doesn't count as a value, since levels so far apart may be unrelated, and fit by chance.", "Without the coupling, the conduction edge isn't a threefold level that lies clear of the other bands, so it gets no split-off energy."]}, "run_times": {"this_property": ["r²SCAN single point, 2 runs (9 atoms): 8 s (36 k-points) and 22 s (135 k-points) on 4 vCPUs (Intel Xeon).", "r²SCAN single point with band energies, 2 runs (9 atoms, 36 k-points): 11 s (bands at 5 k-points) and 25 s (bands at 64 k-points) on 4 vCPUs (Intel Xeon).", "r²SCAN+SOC single point with band energies (9 atoms, 36 k-points, with a search for the band edges over many further k-points): 15 s on 16 vCPUs (Intel Xeon).", "Together these used 8.4 vCPU-minutes."]}}